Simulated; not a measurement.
{"formula": "HfZn2Sn", "space_group": "P4/mmm", "property": "plasma frequency and Fermi velocity", "method": {"name": "r²SCAN", "program": "The DFT code and BoltzTraP2 26.3.1", "known_error": "In our tests on 28 metals, its plasma frequencies missed the measured ones by 13% in the median and were mostly too high, most of all in the magnets Fe and FeSn, at 1.7 and 2.6 times the measured."}, "notes": ["BoltzTraP2 interpolated the bands from 252 irreducible k-points. The sums over the Fermi surface are at 300 K, without spin–orbit coupling. The plasma frequency is Drude's, unscreened. All electrons are taken to have one mean free path λ, which isn't calculated. Correlations that make electrons heavier are left out.", "The remaining notes are on the crystal's structure and ground state.", "r²SCAN puts grey tin, the reference for Sn, about 0.1 eV per atom too far below white tin, the metal (against the real difference in Mehl et al., arXiv:2010.07168). So a metal's formation energy can be about 0.1 eV too high for each Sn atom, as our fit to measured intermetallics also finds, with a wide scatter. That changes its energy above the hull only where elemental Sn is a competing phase."], "values": {"plasma_frequency_eV": 5.97, "rms_fermi_velocity_1e5_m_per_s": 8.81, "resistivity_times_mean_free_path_1e-16_ohm_m2": 13.5, "lowest_plasma_frequency_eV": 5.96, "highest_plasma_frequency_eV": 5.97, "resistivity_times_mean_free_path_along_best_axis_1e-16_ohm_m2": 13.5, "resistivity_times_mean_free_path_along_worst_axis_1e-16_ohm_m2": 13.6}, "structure": {"cell": {"a": 4.155, "c": 4.122}, "sites": [["Hf", "1a", 0, 0, 0], ["Zn", "2e", 0, 0.5, 0.5], ["Sn", "1c", 0.5, 0.5, 0]], "relaxed_in": "r²SCAN", "starting_structure": "a calculated one from the Alexandria database"}, "ground_state": {"method": "r²SCAN", "program": "dft", "energy_above_hull_meV_per_atom": 13, "magnetic_order": "none"}, "notes_on_the_results": {"notes": ["The plasma frequency is 5.97 eV in the ab plane and 5.96 along c, with a root mean square of 5.97. On their own k-mesh, these sums have 0.31 states per eV and atom at the Fermi level.", "The resistivity times λ is 13.6 × 10⁻¹⁶ Ω m² in the ab plane and 13.5 along c, with a harmonic mean of 13.5."]}, "run_times": {"this_property": ["r²SCAN single point with band energies, 3 runs (4 atoms, 588 k-points): from 6 s (bands at 112 k-points) to 19 s (bands at 320 k-points) on 4 vCPUs (AMD EPYC), summing to 32 s.", "BoltzTraP2, band interpolation and Boltzmann transport, 2 runs (4 atoms): 6 s (2 bands, 112 irreducible k-points) and 7 s (3 bands, 252 irreducible k-points) on 4 vCPUs (AMD EPYC).", "Together these used 3.0 vCPU-minutes."]}}